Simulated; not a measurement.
{"formula": "Nb6WFe", "space_group": "I4/mmm", "property": "relaxed structure and formation energy", "method": {"name": "r²SCAN", "program": "dft", "known_error": "On magnetic metals in our tests, it missed measured formation enthalpies by 0.08 eV per atom and volumes by 2% on average. Its competing phases and elements may have used any of our builds. Put on one zero, their energies agreed within 0.13 meV per atom in nine of ten, but about one magnetic run in fifty ended in another state."}, "notes": ["A learned potential took the relaxation's first steps, and DFT finished it. No distortion of lower symmetry was looked for, except any that an order of spins or orbitals brings, so the crystal may be unstable against one.", "The values with spin–orbit coupling rest on a further run, with no atom moved and the spins started along c. All the others leave it out.", "The hull is built from a list of measured and predicted phases of these elements, in the same method. Most of those were relaxed by a learned potential and then loosely by DFT, which in a few left the potential's cell as it was.", "In our tests the cohesive energies of 22 transition metals missed by 0.4 eV per atom on average, and a compound carries its elements' errors in proportion.", "The states at the Fermi level are averaged over about 0.1 eV.", "A label such as Nb1 counts that element's sites, in the structure's order.", "The formation energy is relative to bcc Nb, bcc W and ferromagnetic bcc Fe.", "Our list of phases has no other structure of this formula, so none was compared.", "r²SCAN puts the magnetic metals Cr, Fe and Co too low in energy beside many of their compounds, so one that has been made can seem unstable, most of all where that element is among its competing phases. In our tests, the formation energies of CoSb, Co₂P, Zr₂Co, HfCo₂, FeGe, FeSi and Cr₃Si lay about 0.1 to 0.2 eV per atom above measured ones, but those of Pt's alloys with Cr or Fe (CrPt₃, FePt, FePt₃ and Fe₃Pt) lay about as far below.", "r²SCAN can give a metal moments that are too large, or that the real one lacks, and can choose the wrong order."], "values": {"formation_energy_eV_per_atom": 0.034, "energy_above_hull_meV_per_atom": 56, "cohesive_energy_eV_per_atom": 6.37, "band_gap_eV": 0.0, "states_at_fermi_level_per_eV_per_atom": 0.75, "unenhanced_sommerfeld_coefficient_mJ_per_K2_per_mol_of_atoms": 1.76, "density_g_per_cm3": 9.76, "volume_Å3_per_atom": 16.96, "magnetic_order": "antiferromagnetic", "kind_of_order_is_decided_in_this_method": true, "net_moment_μB_per_formula_unit": 0.0, "formation_energy_with_spin_orbit_eV_per_atom": 0.038, "band_gap_with_spin_orbit_eV": 0.0, "states_at_fermi_level_with_spin_orbit_per_eV_per_atom": 0.76, "dimensions_of_bonding": 3, "is_polar": false, "nearest_neighbours_Å": {"Nb–Fe": 2.77, "Nb–W": 2.77, "Nb–Nb": 2.83}, "neighbours": {"Nb1": "12 Nb (4 at 2.83, 4 at 2.86 and 4 at 3.22 Å), 1 W at 3.25 Å and 1 Fe at 3.29 Å", "Nb2": "2 W at 2.77 Å, 2 Fe at 2.77 Å and 10 Nb at 2.83 to 3.40 Å", "W": "10 Nb (8 at 2.77 and 2 at 3.25 Å) and 4 Fe at 3.22 Å", "Fe": "10 Nb (8 at 2.77 and 2 at 3.29 Å) and 4 W at 3.22 Å"}, "lowest_mixture_of_other_formulas": [{"formula": "Nb", "share_of_atoms": 0.518}, {"formula": "NbW", "space_group": "Fd-3m", "share_of_atoms": 0.25, "formation_energy_eV_per_atom": -0.058, "structure_is_from": "OQMD"}, {"formula": "Nb6Fe7", "space_group": "R-3m", "share_of_atoms": 0.232, "formation_energy_eV_per_atom": -0.033, "structure_is_from": "the Materials Project"}], "energy_above_that_mixture_meV_per_atom": 56}, "structure": {"cell": {"a": 4.555, "c": 13.08}, "sites": [["Nb", "4e", 0, 0, 0.2481], ["Nb", "8g", 0, 0.5, 0.1201], ["W", "2a", 0, 0, 0], ["Fe", "2b", 0, 0, 0.5]], "relaxed_in": "r²SCAN", "before_relaxation": {"source": "a calculated one from the Alexandria database", "space_group": "I4/mmm", "cell": {"a": 4.572, "c": 13.101}, "sites": [["Nb", "4e", 0, 0, 0.2484], ["Nb", "8g", 0, 0.5, 0.12], ["W", "2a", 0, 0, 0], ["Fe", "2b", 0, 0, 0.5]]}}, "run_times": {"relaxation_and_ground_state": ["The learned potential PET-OMat, first guess at the structure, which DFT may not use (8 atoms): 9 s on 4 vCPUs (AMD EPYC).", "r²SCAN single point, 10 runs: from 6 s (8 atoms, 243 k-points, light settings) to 37 s (8 atoms, 800 k-points, spin-polarised) on 4 vCPUs (AMD EPYC), summing to 3.2 min.", "r²SCAN single point, 6 runs (spin-polarised): from 12 s (16 atoms, 128 k-points, light settings) to 50 s (32 atoms, 128 k-points, light settings) on 16 vCPUs (AMD EPYC), summing to 2.2 min.", "r²SCAN relaxation, 2 runs (spin-polarised): 9 s (8 atoms, 256 k-points, 5 steps) and 32 s (16 atoms, 392 k-points, 4 steps) on 16 vCPUs (AMD EPYC).", "r²SCAN single point, 3 runs (8 atoms, spin-polarised, light settings): from 23 s (243 k-points) to 26 s (288 k-points) on 4 vCPUs (AMD EPYC), summing to 74 s.", "r²SCAN single point with band energies (16 atoms, 392 k-points, bands at 103 k-points, spin-polarised): 50 s on 16 vCPUs (AMD EPYC).", "r²SCAN single point with density of states (16 atoms, 147 k-points, 1,176-point k-mesh for the density of states, spin-polarised): 22 s on 16 vCPUs (AMD EPYC).", "r²SCAN+SOC single point with density of states (16 atoms, 147 k-points, 1,176-point k-mesh for the density of states): 84 s on 16 vCPUs (AMD EPYC).", "Together these used 1.8 vCPU-hours."]}}